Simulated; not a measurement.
{"formula": "KNa2BN2", "space_group": "I4/mmm", "property": "lattice thermal conductivity", "of": {"temperature_K": 300}, "method": {"name": "the phonons' Boltzmann equation with three-phonon, four-phonon and isotope scattering, and wave-like tunnelling between branches, on forces from r²SCAN", "program": "The DFT code, phono3py 4.13 and FourPhonon 1.3, with our own scripts for the force constants", "known_error": "In our test of r²SCAN near 300 K on 44 crystals that are bonded in three dimensions, it lay typically 13% above single crystals' measured values and 50% above polycrystals', and one in ten was off by a factor of 2."}, "notes": ["The crystal is taken as perfectly ordered, and any mixing of its elements on one kind of site, as in a solid solution, would usually lower the conductivity, and greatly if their masses differ widely.", "The conductivity is a mean over directions, for the perfect lattice as it is at 0 K, whether or not that survives to this temperature.", "The force constants were fitted to the forces in 108 randomly displaced supercells, with Born charges found by perturbation theory with r²SCAN.", "The strongest bonds set the cubic forces' share, which says little of a loosely held atom.", "The carriers' medians are weighted by the heat that each mode carries, and that of the free path needn't be the product of the other two. These medians follow whichever modes still carry the heat, so more scattering can raise them.", "Branches are counted from the lowest at each wavevector.", "The phonons' mesh has 2,250 wavevectors, and a listed mode's share of the heat is that of all its equivalent wavevectors together. The modes nearest Γ also stand for the longer waves that the mesh misses, so their shares, and those of the lowest frequencies, depend on the mesh. The four-phonon rates are sampled at random, so the lifetime and share of a mode that is scattered mostly that way can be far off.", "Tunnelling between branches is in the conductivity, and is left out of the shares of the heat and of the medians.", "The grains' walls are taken to scatter every phonon. The values by axis within one grain have the bulk crystal's tunnelling.", "Wavevectors q are in the reciprocal axes of the conventional cell.", "The remaining notes are on the crystal's structure and ground state.", "The gap in r²SCAN is typically 20 to 30% too narrow, by our tests."], "caution": "Some of these results are doubtful; see the notes after them.", "values": {"conductivity_W_per_m_K": 3.0, "conductivity_by_axis_W_per_m_K": {"a": 3.3, "b": 3.3, "c": 2.3}, "isotopically_pure_conductivity_W_per_m_K": 3.0, "conductivity_in_100_nm_grains_W_per_m_K": 2.7, "conductivity_by_axis_within_one_100_nm_grain_W_per_m_K": {"a": 3.0, "b": 3.0, "c": 2.1}, "frequency_below_which_heat_is_carried_in_100_nm_grains_cm-1": {"50%": 116, "90%": 235}, "percent_of_heat_by_the_lowest_three_branches_in_100_nm_grains": 47, "lattice_thermal_diffusivity_mm2_per_s": 1.4, "isochoric_heat_capacity_MJ_per_m3_K": 2.15, "heat_carriers": {"median_free_path_nm": 4.0, "median_speed_km_per_s": 2.9, "median_lifetime_ps": 1.5, "percent_of_heat_capacity_that_carries_half_the_heat": 6.0}, "frequency_below_which_heat_is_carried_cm-1": {"50%": 105, "90%": 230}, "percent_of_heat_by_frequency_cm-1": {"0 to 50": 23, "50 to 100": 25, "100 to 150": 18, "150 to 200": 16, "200 to 250": 12, "250 to 300": 4, "over 300": 3}, "percent_of_heat_by_branch": {"1": 11, "2": 18, "3": 21, "4": 7, "5": 8, "6": 10, "7 to 18": 24}, "modes_that_carry_the_most_heat": [{"branch": 3, "at": "q = (1/15, 0, 0)", "equivalent_wavevectors": 4, "frequency_cm-1": 32, "speed_km_per_s": 6.0, "lifetime_ps": 20, "percent_of_heat": 3.5}, {"branch": 3, "at": "q = (1/15, 1/15, 0)", "equivalent_wavevectors": 4, "frequency_cm-1": 45, "speed_km_per_s": 5.8, "lifetime_ps": 16, "percent_of_heat": 2.4}, {"branch": 3, "at": "q = (0, 0, 1/5)", "equivalent_wavevectors": 2, "frequency_cm-1": 38, "speed_km_per_s": 5.6, "lifetime_ps": 19, "percent_of_heat": 2.0}, {"branch": 3, "at": "q = (1/15, 0, 1/5)", "equivalent_wavevectors": 8, "frequency_cm-1": 43, "speed_km_per_s": 4.9, "lifetime_ps": 6.6, "percent_of_heat": 1.6}, {"branch": 3, "at": "q = (1/15, 1/15, 1/5)", "equivalent_wavevectors": 8, "frequency_cm-1": 50, "speed_km_per_s": 5.0, "lifetime_ps": 5.5, "percent_of_heat": 1.2}, {"branch": 3, "at": "q = (2/15, 1/15, 0)", "equivalent_wavevectors": 8, "frequency_cm-1": 70, "speed_km_per_s": 5.6, "lifetime_ps": 4.3, "percent_of_heat": 1.0}, {"branch": 3, "at": "q = (2/15, 1/15, 1/5)", "equivalent_wavevectors": 16, "frequency_cm-1": 72, "speed_km_per_s": 5.2, "lifetime_ps": 2.3, "percent_of_heat": 0.9}, {"branch": 2, "at": "q = (1/15, 1/15, 0)", "equivalent_wavevectors": 4, "frequency_cm-1": 28, "speed_km_per_s": 3.6, "lifetime_ps": 14, "percent_of_heat": 0.9}], "heat_capacity_weighted_anharmonic_linewidth_percent_of_frequency": 3.7, "that_linewidth_without_four_phonon_scattering_percent": 2.1, "cubic_forces_at_classical_thermal_displacements_percent_of_harmonic": 20, "four_phonon_percent_of_heat_carrying_phonons_scattering": 33, "tunnelling_percent_of_conductivity": 9}, "structure": {"cell": {"a": 4.206, "c": 10.272}, "sites": [["K", "2a", 0, 0, 0], ["Na", "4d", 0, 0.5, 0.25], ["B", "2b", 0, 0, 0.5], ["N", "4e", 0, 0, 0.3691]], "relaxed_in": "r²SCAN", "starting_structure": "a calculated one from the Materials Project"}, "ground_state": {"method": "r²SCAN", "program": "dft", "energy_above_hull_meV_per_atom": 0, "magnetic_order": "none"}, "notes_on_the_results": {"notes": ["The conductivity would be 1% lower in the relaxation-time approximation.", "Our own correction for the longest sound waves, which phono3py's mesh samples poorly, gives 5% of the conductivity.", "Tunnelling isn't calculated again for the mean values with one isotope of each element and in grains, but is held at 0.28 W/(m K).", "No value is given without four-phonon scattering, since it came out over three times as high or unphysical, as can happen where a mode has almost no three-phonon decay on the mesh.", "By the fitted force constants, the lowest optical mode at Γ is 90 cm⁻¹, moving the atoms mostly along c, with 62% of its kinetic energy on K and 24% on N; and the lowest mode of the waves that double the cell, at the zone-boundary point q = (0, 0, 1), is 26 cm⁻¹, moving the atoms mostly perpendicular to c, with 55% of its kinetic energy on Na and 45% on N. Under 40 cm⁻¹ the fit can be off by tens of cm⁻¹, and can hide a weak instability.", "The widths and the four-phonon share may be too high, and the conductivity too low, since the crystal has stiff bonds, with phonons up to 1765 cm⁻¹, and where such bonds swing, as in a molecular ion, this method can overstate four-phonon scattering.", "In its harmonic spectrum, by frozen waves, a mode at Γ or on the zone's boundary is too soft, beside the calculation's noise, to be sure of its frequency or that it's real."]}, "run_times": {"this_property": ["Drawing of randomly displaced supercells: 1 s on 4 vCPUs (AMD EPYC).", "r²SCAN single point, 112 runs: from 5 s (18 atoms, 2×2×2 k-mesh) to 14 s (30 atoms, 2×2×2 k-mesh) on 4 vCPUs (AMD EPYC), summing to 16 min.", "r²SCAN DFPT permittivity and Born charges with their ground state (6 atoms, 200 k-points, further k-points of its own for the field's response): 12 s on 4 vCPUs (AMD EPYC).", "phono3py and FourPhonon, phonon Boltzmann transport with three-phonon scattering and randomly sampled four-phonon processes, after a fit of force constants to given forces (6 atoms, 2,250 three-phonon q-points): 3.0 min on 16 vCPUs (Intel Xeon).", "Together these used 1.9 vCPU-hours."]}}